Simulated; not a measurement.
{"formula": "In2SiClF5", "space_group": "I4mm", "property": "effective masses", "method": {"name": "r²SCAN without spin–orbit coupling or phonons, as the bare bands' conductivity masses, averaged over each edge's carriers at 300 K", "program": "The DFT code and BoltzTraP2 26.3.1", "known_error": "In our tests against HSE06 with spin–orbit coupling, r²SCAN's mean masses were 8% off for the electrons of 12 semiconductors and 13% off for the holes of nine, which were mostly too light."}, "notes": ["A carrier's mass is the harmonic mean over directions.", "The distance to the next band is the least at one k-point, among the states within 0.1 eV of the edge.", "Spin–orbit coupling on its heavy atoms can change the masses markedly.", "Coordinates of k are in the reciprocal axes of the conventional cell.", "The remaining notes are on the crystal's structure and ground state.", "The gap of a halide in r²SCAN is typically 25 to 35% too narrow, by our tests."], "structure": {"cell": {"a": 6.335, "c": 8.305}, "sites": [["In", "4b", 0, 0.5, 0], ["Si", "2a", 0, 0, 0.2284], ["Cl", "2a", 0, 0, 0.513], ["F", "2a", 0, 0, 0.0277], ["F", "8c", 0.1873, 0.1873, 0.2383]], "relaxed_in": "r²SCAN", "starting_structure": "a calculated one from the Alexandria database"}, "values": {"electron_mass_mₑ": 0.71, "electron_masses_by_direction_mₑ": {"in the ab plane": 1.5, "along c": 0.35}, "electron_density_of_states_mass_mₑ": 0.9, "effective_density_of_conduction_states_at_300_K_per_cm3": 2.1e+19, "conduction_bottom_at": "zone-boundary point k = (0, 0, 1)", "distance_to_the_next_conduction_band_eV": 1.39, "hole_mass_mₑ": 1.1, "hole_masses_by_direction_mₑ": {"in the ab plane": 0.81, "along c": 5.9}, "hole_density_of_states_mass_mₑ": 2.2, "effective_density_of_valence_states_at_300_K_per_cm3": 8.4e+19, "valence_top_at": "zone-boundary point k = (0.5, 0.5, 0)", "distance_to_the_next_valence_band_eV": 0.0}, "ground_state": {"method": "r²SCAN", "program": "dft", "energy_above_hull_meV_per_atom": 64, "magnetic_order": "none"}, "run_times": {"this_property": ["r²SCAN single point with band energies, 2 runs (9 atoms, 75 k-points): 24 s (bands at 40 k-points) and 37 s (bands at 118 k-points) on 4 vCPUs (Intel Xeon).", "r²SCAN single point with band energies, 4 runs (9 atoms, 75 k-points): from 8 s (bands at 320 k-points) to 27 s (bands at 253 k-points) on 16 vCPUs, summing to 64 s.", "BoltzTraP2, band interpolation and Boltzmann transport (9 atoms, 3 bands, 569 irreducible k-points): 16 s on 4 vCPUs (AMD EPYC).", "Together these used 22 vCPU-minutes."]}}